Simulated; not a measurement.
{"formula": "SrAg5Te4", "space_group": "Immm", "property": "relaxed structure and formation energy", "method": {"name": "r²SCAN+rVV10", "program": "dft"}, "notes": ["The values with spin–orbit coupling rest on a further run, with no atom moved. All the others leave it out.", "The hull is built from a list of measured and predicted phases of these elements, in the same method. Most of those were relaxed by a learned potential and then loosely by DFT, which in a few left the potential's cell as it was.", "In our tests the cohesive energies of 22 transition metals missed by 0.4 eV per atom on average, and a compound carries its elements' errors in proportion.", "The states at the Fermi level are averaged over about 0.1 eV.", "A label such as Ag1 counts that element's sites, in the structure's order.", "The formation energy is relative to fcc Ag, fcc Sr (ferromagnetic in r²SCAN+rVV10, unlike the real metal; the moments lower that metal by about 8 meV per Sr atom) and trigonal Te.", "Our list of phases has no other structure of this formula, so none was compared."], "values": {"formation_energy_eV_per_atom": -0.375, "energy_above_hull_meV_per_atom": 94, "cohesive_energy_eV_per_atom": 3.16, "band_gap_eV": 0.0, "states_at_fermi_level_per_eV_per_atom": 0.47, "unenhanced_sommerfeld_coefficient_mJ_per_K2_per_mol_of_atoms": 1.11, "density_g_per_cm3": 6.88, "volume_Å3_per_atom": 27.46, "magnetic_order": "none", "formation_energy_with_spin_orbit_eV_per_atom": -0.372, "band_gap_with_spin_orbit_eV": 0.0, "states_at_fermi_level_with_spin_orbit_per_eV_per_atom": 0.44, "dimensions_of_bonding": 3, "is_polar": false, "nearest_neighbours_Å": {"Ag–Te": 2.78, "Sr–Te": 3.28}, "neighbours": {"Ag1": "4 Te at 2.88 Å [AgTe₄ square, angles 79 to 101°]", "Ag2": "4 Te (1 at 2.78, 2 at 2.85 and 1 at 2.89 Å) and 3 Ag (2 at 3.13 and 1 at 3.21 Å) [AgTe₄ tetrahedron, angles 97 to 115°]", "Sr": "6 Te (4 at 3.28 and 2 at 3.43 Å) [SrTe₆ octahedron, angles 85 to 95°]", "Te1": "4 Ag (2 at 2.78 and 2 at 2.88 Å) and 2 Sr at 3.28 Å", "Te2": "6 Ag (4 at 2.85 and 2 at 2.89 Å) and 1 Sr at 3.43 Å"}, "shortest_distances_of_other_pairs_Å": {"Ag–Sr": 3.82}, "lowest_mixture_of_other_formulas": [{"formula": "Ag2Te", "space_group": "P2_1/c", "share_of_atoms": 0.75, "formation_energy_eV_per_atom": -0.081, "structure_is_from": "the Materials Project"}, {"formula": "SrTe", "space_group": "Fm-3m", "share_of_atoms": 0.2, "formation_energy_eV_per_atom": -2.04, "structure_is_from": "the Materials Project"}, {"formula": "Te", "share_of_atoms": 0.05}], "energy_above_that_mixture_meV_per_atom": 94}, "structure": {"cell": {"a": 4.452, "b": 8.49, "c": 14.527}, "sites": [["Ag", "2a", 0, 0, 0], ["Ag", "8l", 0, 0.1893, 0.3168], ["Sr", "2d", 0.5, 0, 0.5], ["Te", "4h", 0, 0.284, 0.5], ["Te", "4j", 0.5, 0, 0.2642]], "relaxed_in": "r²SCAN+rVV10", "before_relaxation": {"source": "a calculated one from the Alexandria database", "space_group": "Immm", "cell": {"a": 4.553, "b": 8.414, "c": 15.024}, "sites": [["Ag", "2a", 0, 0, 0], ["Ag", "8l", 0, 0.1932, 0.3196], ["Sr", "2d", 0.5, 0, 0.5], ["Te", "4h", 0, 0.2847, 0.5], ["Te", "4j", 0.5, 0, 0.2701]]}}, "notes_on_the_results": {"notes": ["DFT reaches this structure both by itself and after a learned potential has taken the relaxation's first steps. No distortion of lower symmetry was looked for, except any that an order of spins or orbitals brings, so the crystal may be unstable against one.", "Through its 4 Te, Ag1 shares edges with 2 Ag and 2 Sr, and corners with 8 Ag (Ag–Te–Ag 101°) and 4 Sr. Through its 4 Te, Ag2 shares edges with 3 Ag and 2 Sr, and corners with 12 Ag (Ag–Te–Ag 101 to 149°) and 1 Sr. Through its 6 Te, Sr shares edges with 10 Ag and 2 Sr, and corners with 8 Ag.", "No lower state came from starting with parallel spins."], "on_the_method": {"known_error": "On compounds with a large volume per atom in our tests, it missed measured formation enthalpies by 0.06 eV per atom and volumes by 1.7% on average. Its competing phases and elements may have used any of our builds. Put on one zero, their energies agreed within 0.13 meV per atom in nine of ten, but about one magnetic run in fifty ended in another state."}}, "run_times": {"relaxation_and_ground_state": ["The learned potential PET-MAD, first guess at the structure, which DFT may not use (10 atoms): 16 s on 4 vCPUs (AMD EPYC).", "r²SCAN+rVV10 single point, 3 runs (10 atoms): from 12 s (135 k-points, light settings) to 16 s (45 k-points, spin-polarised) on 4 vCPUs (AMD EPYC), summing to 44 s.", "r²SCAN+rVV10 single point, 3 runs (10 atoms): from 9 s (135 k-points, spin-polarised, light settings) to 11 s (432 k-points) on 16 vCPUs (AMD EPYC), summing to 30 s.", "r²SCAN+rVV10 relaxation (10 atoms, 135 k-points, 7 steps): 17 s on 16 vCPUs (Intel Xeon).", "r²SCAN+rVV10 relaxation (10 atoms, 48 k-points, 5 steps): 12 s on 4 vCPUs (AMD EPYC).", "r²SCAN+rVV10 single point with band energies (10 atoms, 192 k-points, bands at 176 k-points): 20 s on 16 vCPUs (Intel Xeon).", "r²SCAN+rVV10 single point with density of states (10 atoms, 80 k-points, 640-point k-mesh for the density of states): 14 s on 16 vCPUs (AMD EPYC).", "r²SCAN+rVV10+SOC single point with density of states (10 atoms, 80 k-points, 640-point k-mesh for the density of states): 37 s on 16 vCPUs (Intel Xeon).", "Together these used 36 vCPU-minutes."]}}